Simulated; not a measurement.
{"property": "core-level binding energies and their shifts (XPS)", "surface": "bare Ge(100), with buckled dimers (p(2×2))", "species": "Pt(MeCp)Me3 (trimethyl(methylcyclopentadienyl)platinum), after a reaction on the surface. It is split into C8H13Pt (bonded to the surface's Ge) and CH3 (bonded to the surface's Ge). Within the adsorbate 1 Pt–C bond opened.", "structure_from": "r²SCAN+rVV10 in our DFT code relaxed it, after a search with a learned potential. That search was for the whole adsorbate and met this product on the way, so other products may lie lower, and the barrier to it wasn't calculated. In that functional it lies at -2.80 eV from the clean slab and the free adsorbate.", "series": ["Core levels of the products of the adsorption of Pt(MeCp)Me3 on the bare (100) faces of group IV, changing the crystal", "Core levels of the products of the adsorption of Pt(MeCp)Me3 on Ge(100), changing how the surface is ended"], "slab": "The slab was cut from the bulk crystal, with 7 atomic layers and an H-capped back. The lowest 2 layers and their H are held. Here its cell has 56 Ge, 32 H, Pt and 9 C in all, on 1.28 nm², which makes 0.78 of the added species per nm². The p(2×2) buckling stands in for the real face's closely related c(4×2).", "definition": "A binding energy is the energy that takes one electron out of that atom's core shell, with the other electrons relaxed and the nuclei held, as in the main line of an X-ray photoelectron spectrum (XPS). It counts from the clean face's vacuum level, with the substrate's own lines held where they are on the clean face, as spectra are aligned in practice. A measured spectrum counts from the sample's Fermi level, and so lies several eV lower, so it's the distances between the lines here, the substrate's included, that compare with one. A shift is this line less the other, so that a positive one is a higher binding energy. Its initial-state part is the change in the depth of the shell's Kohn–Sham level without a hole, and its final-state part is the rest, which is negative where the hole is better screened. Satellites, multiplets and vibrations are left out.", "method": "Plane-wave PAW DFT in VASP 6.6.1, in r²SCAN, HSE06 and PBEsol, all on that one structure, with a cutoff of 450 eV, real-space projectors, Gaussian smearing of 0.05 eV, a shifted 2×2 mesh, and the Coulomb kernel cut off across the vacuum. The PAW files are Ge_d, H, Pt and C. Each energy is the difference of two self-consistent total energies, with and without the hole (ΔSCF). The hole is spherical and has no spin, and the rest of the core is frozen. The runs have no spin. The electron leaves the slab. Our own classical correction turns the thin slab, with a hole in every cell, into a thick solid with one hole. It treats the hole as a charge in a layered dielectric (after Komsa and Pasquarello, Phys. Rev. Lett. 110, 095505, 2013), whose permittivity is the slab's own answer to a field in r²SCAN. With a hole the bands' fillings are held, with few or no empty bands, so VASP's warnings of too few bands and of their order are expected. The energy is minimised until a step gains under 3 meV, or for at most 16 steps (twice, if those still gain over 30), in PBEsol from the ground state's orbitals, and then in each other functional from the last one's. That aims at the state which grows out of the ground state, though where the hole pulls an empty level down, electrons can drift into it. Ge's 3d shell is in the valence, so a hole in its 3p shell stands in for one in 3d. HSE06 took one point of that mesh, plus r²SCAN's change from there to the whole mesh. Charges are Bader's, from critic2, and count the hole's own. They're only a rough guide to a shift, since a hole makes its atom's basin swell, and the border between two atoms of one element moves easily. So a species' gain of Bader electrons overstates what the hole draws from the slab, most of all where its atom is bonded to the surface. A bond here is a distance within about 0.4 Å of the sum of two covalent radii.", "scale": "The calculation gives only differences, so each functional is made to match one measured line of each element, which no shift depends on: Pt 4f7/2 at 71.07 eV from the Fermi level in platinum (as given by NIST Technical Note 1289), with HSE06 made to match r²SCAN on Pt(MeCp)Me3 gas instead; C 1s at 290.84 eV in CH4 gas (as given by Wang and Chong, 2025); Ge 3d5/2 at 36.85 eV in GeH4 gas (our estimate from the unresolved doublet's 36.9 eV in Perry and Jolly, 1973, on a later calibration). ", "known_errors": "Our lab check was on bare and ended faces of Si, Ge, diamond and SiC, small organic molecules on Si and Ge, and bare III–V faces. r²SCAN missed 31 measured shifts between two lines of one element in one sample by 0.12 eV on average, or 25% of their mean size (HSE06 by 0.12 eV and PBEsol by 0.14 eV), and by 0.6 at most, and had the right sign in 24 of the 25 of 0.2 eV or more. It missed 6 distances between lines of unlike elements by 0.17 eV on average, or 0.06% (HSE06 by 0.16 eV and PBEsol by 0.24 eV), and by 0.3 at most. In a change of those from one species or surface to another it missed by 0.23 eV, or 25% of the changes' mean size. That met our own marks. It had no case like this one, with such a species on this sort of substrate, so these values' errors may be larger. A transition metal's own line in a compound is less sure: r²SCAN missed 6 measured shifts of Ti, Cr, Fe and Co between gases by 0.45 eV on average, or 18% (HSE06 by 0.30 eV). The scale of Pt is set in a metallic crystal, and carries over to other materials less well. On such scales r²SCAN's binding energies of gases were off from measurements by -0.1 to +0.1 eV for Sn, -1.2 to -0.3 eV for Ti, -1.1 to -0.3 eV for Cr, +0.3 to +0.4 eV for Fe and +0.2 to +0.9 eV for Co (at most 0.3%), and no other element was tested. A distance between such a line and another element's has that error too, and shifts between like compounds should be surer. On the molecules by which we chose the PAW files, r²SCAN's shifts differed on average from those of all-electron PySCF, whose whole core relaxes, by 0.03 eV for Pt (2%; 3 molecules; 0.05 eV in the final-state part alone), 0.05 eV for C (1%; 10 molecules; 0.03 eV in the final-state part alone) and 0.04 eV for Ge (1%; 5 molecules; 0.10 eV in the final-state part alone). In tests on a few insulators and semiconductors, a line moved by 0.03 eV on average and 0.16 at most with the holes twice as far apart, at the same coverage (21 holes, in PBEsol); by 0.03 eV on average and 0.10 at most with a thicker slab (9 holes, in PBEsol); by 0.01 eV on average and 0.08 at most with a finer k-mesh (15 holes, in PBEsol); by 0.03 eV on average and 0.13 at most with a cutoff of 600 eV and exact projectors (9 holes, in r²SCAN). No shift of a surface species from a free molecule was checked against measurements, and such a one also has the error of the face's vacuum level. The lines are for this coverage, and include the field of the species in the other cells. In three PBEsol tests outside metals, a quarter of the coverage moved a line by 0.14 to 0.37 eV, or 14 to 27% of the species' change to the vacuum level. A line also depends on its structure: bonds 0.02 Å shorter moved one molecule's Hf 4f by 0.22 eV.", "substrate": {"about": "Its own lines are of a hole on one atom near the clean slab's middle, which is only 4 Å under its outermost atoms, moved by their initial-state shifts to the mean of that element's atoms there.", "binding_energy_eV": {"Ge 3d5/2": {"r²SCAN": 33.8, "HSE06": 33.82, "PBEsol": 33.82}}, "standard_deviation_of_those_atoms'_levels_in_r²SCAN_eV": {"Ge": 0.07}, "electronic_permittivity_in_the_slab's_middle_in_r²SCAN": 16.5, "change_of_the_vacuum_level_from_the_clean_face's_in_r²SCAN_eV": -0.77}, "lines": [{"line": "Pt 4f7/2", "atom": "Pt1", "which_is": "Pt in C8H13Pt, bonded to 7 C, and to Ge of the surface", "atoms_like_it_with_itself": 1, "bond_lengths_ang": {"C": "2.07 to 2.40", "surface Ge": [2.39]}, "height_over_the_clean_face's_outermost_heavy_atom_ang": 1.9, "binding_energy_eV": {"r²SCAN": 78.07, "HSE06": 78.0, "PBEsol": 77.69}, "shifts": [{"from": "free Pt(MeCp)Me3's Pt bonded to 8 C", "eV": {"r²SCAN": -0.93, "HSE06": -0.99, "PBEsol": -1.02}, "initial-state_part_in_r²SCAN_eV": 1.02, "final-state_part_in_r²SCAN_eV": -1.95}], "in_r²SCAN": {"bader_charge_without_and_with_the_hole_e": [0.21, 0.23], "species'_gain_of_bader_electrons_with_the_hole": 0.41, "correction_for_the_hole's_images_already_included_eV": 2.63}}, {"line": "C 1s", "atom": "C2", "which_is": "C in CH3, bonded to 3 H, and to Ge of the surface", "atoms_like_it_with_itself": 1, "bond_lengths_ang": {"H": [1.09, 1.09, 1.09], "surface Ge": [1.98]}, "height_over_the_clean_face's_outermost_heavy_atom_ang": 1.4, "binding_energy_eV": {"r²SCAN": 288.42, "HSE06": 288.39, "PBEsol": 288.44}, "shifts": [{"from": "free Pt(MeCp)Me3's C bonded to 3 H and Pt", "eV": {"r²SCAN": -0.86, "HSE06": -0.9, "PBEsol": -0.95}, "initial-state_part_in_r²SCAN_eV": 0.7, "final-state_part_in_r²SCAN_eV": -1.56}], "in_r²SCAN": {"bader_charge_without_and_with_the_hole_e": [-0.35, -1.21], "species'_gain_of_bader_electrons_with_the_hole": 0.41, "correction_for_the_hole's_images_already_included_eV": 2.56}}, {"line": "C 1s", "atom": "C3", "which_is": "C in C8H13Pt, bonded to H, 2 C and Pt", "atoms_like_it_with_itself": 4, "bond_lengths_ang": {"H": [1.08], "C": [1.42, 1.43], "Pt": [2.37]}, "height_over_the_clean_face's_outermost_heavy_atom_ang": 3.5, "binding_energy_eV": {"r²SCAN": 289.38, "HSE06": 289.44, "PBEsol": 289.41}, "shifts": [{"from": "free Pt(MeCp)Me3's C bonded to H, 2 C and Pt (the mean of 2 such atoms, at 289.99 eV in r²SCAN)", "eV": {"r²SCAN": -0.61, "HSE06": -0.64, "PBEsol": -0.7}, "initial-state_part_in_r²SCAN_eV": 0.99, "final-state_part_in_r²SCAN_eV": -1.6}], "in_r²SCAN": {"bader_charge_without_and_with_the_hole_e": [-0.03, -1.22], "species'_gain_of_bader_electrons_with_the_hole": 0.35, "range_of_the_like_atoms'_initial-state_shifts_from_this_one_eV": [-0.1, 0.15], "correction_for_the_hole's_images_already_included_eV": 2.86}}, {"line": "C 1s", "atom": "C4", "which_is": "C in C8H13Pt, bonded to 3 H and Pt", "atoms_like_it_with_itself": 2, "bond_lengths_ang": {"H": [1.09, 1.09, 1.09], "Pt": [2.08]}, "height_over_the_clean_face's_outermost_heavy_atom_ang": 2.4, "binding_energy_eV": {"r²SCAN": 288.66, "HSE06": 288.66, "PBEsol": 288.68}, "shifts": [{"from": "free Pt(MeCp)Me3's C bonded to 3 H and Pt", "eV": {"r²SCAN": -0.61, "HSE06": -0.63, "PBEsol": -0.7}, "initial-state_part_in_r²SCAN_eV": 0.92, "final-state_part_in_r²SCAN_eV": -1.53}], "in_r²SCAN": {"bader_charge_without_and_with_the_hole_e": [-0.17, -1.07], "species'_gain_of_bader_electrons_with_the_hole": 0.22, "range_of_the_like_atoms'_initial-state_shifts_from_this_one_eV": [0.0, 0.1], "correction_for_the_hole's_images_already_included_eV": 2.8}}, {"line": "C 1s", "atom": "C5", "which_is": "C in C8H13Pt, bonded to 3 C and Pt", "atoms_like_it_with_itself": 1, "bond_lengths_ang": {"C": [1.42, 1.43, 1.49], "Pt": [2.4]}, "height_over_the_clean_face's_outermost_heavy_atom_ang": 3.3, "binding_energy_eV": {"r²SCAN": 289.82, "HSE06": 289.89, "PBEsol": 289.88}, "shifts": [{"from": "free Pt(MeCp)Me3's C bonded to 3 C and Pt", "eV": {"r²SCAN": -0.71, "HSE06": -0.75, "PBEsol": -0.8}, "initial-state_part_in_r²SCAN_eV": 0.89, "final-state_part_in_r²SCAN_eV": -1.6}], "in_r²SCAN": {"bader_charge_without_and_with_the_hole_e": [-0.07, -1.2], "species'_gain_of_bader_electrons_with_the_hole": 0.33, "correction_for_the_hole's_images_already_included_eV": 2.82}}, {"line": "C 1s", "atom": "C6", "which_is": "C in C8H13Pt, bonded to 3 H and C", "atoms_like_it_with_itself": 1, "bond_lengths_ang": {"H": [1.09, 1.09, 1.09], "C": [1.49]}, "height_over_the_clean_face's_outermost_heavy_atom_ang": 4.4, "binding_energy_eV": {"r²SCAN": 290.36, "HSE06": 290.34, "PBEsol": 290.28}, "shifts": [{"from": "free Pt(MeCp)Me3's C bonded to 3 H and C", "eV": {"r²SCAN": -0.45, "HSE06": -0.49, "PBEsol": -0.52}, "initial-state_part_in_r²SCAN_eV": 0.76, "final-state_part_in_r²SCAN_eV": -1.21}], "in_r²SCAN": {"bader_charge_without_and_with_the_hole_e": [0.03, -1.12], "species'_gain_of_bader_electrons_with_the_hole": 0.28, "correction_for_the_hole's_images_already_included_eV": 3.18}}, {"line": "Ge 3d5/2", "atom": "Ge7", "which_is": "surface Ge bonded to 3 Ge, and to C of the species", "atoms_like_it_with_itself": 1, "bond_lengths_ang": {"Ge": [2.46, 2.46, 2.59], "species C": [1.98]}, "height_over_the_clean_face's_outermost_heavy_atom_ang": -0.4, "binding_energy_eV": {"r²SCAN": 33.54, "HSE06": 33.56, "PBEsol": 33.58}, "shifts": [{"from": "the substrate's own line", "eV": {"r²SCAN": -0.26, "HSE06": -0.26, "PBEsol": -0.24}, "initial-state_part_in_r²SCAN_eV": -0.4, "final-state_part_in_r²SCAN_eV": 0.14}], "in_r²SCAN": {"bader_charge_without_and_with_the_hole_e": [0.35, 0.05], "correction_for_the_hole's_images_already_included_eV": 2.38}}, {"line": "Ge 3d5/2", "atom": "Ge8", "which_is": "surface Ge bonded to 3 Ge, and to Pt of the species", "atoms_like_it_with_itself": 1, "bond_lengths_ang": {"Ge": [2.46, 2.47, 2.52], "species Pt": [2.39]}, "height_over_the_clean_face's_outermost_heavy_atom_ang": -0.4, "binding_energy_eV": {"r²SCAN": 33.88, "HSE06": 33.96, "PBEsol": 33.9}, "shifts": [{"from": "the substrate's own line", "eV": {"r²SCAN": 0.08, "HSE06": 0.14, "PBEsol": 0.07}, "initial-state_part_in_r²SCAN_eV": 0.05, "final-state_part_in_r²SCAN_eV": 0.03}], "in_r²SCAN": {"bader_charge_without_and_with_the_hole_e": [0.29, -0.07], "correction_for_the_hole's_images_already_included_eV": 2.43}}], "agreement_of_the_functionals": {"shifts_whose_sign_they_agree_on": 7, "shifts_whose_sign_they_disagree_on": 0, "other_shifts_within_0.1_eV_of_zero_in_one_or_more": 1, "their_mean_span": "0.07 eV, or 13% of the shifts' mean size"}, "clean_face's_top_atoms'_binding_energies_in_r²SCAN_eV": ["Ge bonded to 3 Ge, 0.0 Å deep: 33.29", "Ge bonded to 4 Ge, 1.6 Å deep: 33.65", "Ge bonded to 3 Ge, 0.8 Å deep: 33.86"], "structure": {"about": "In Å, with z along the outward normal. The atoms with lines are numbered, and the rest of the species and the slab's nearest atoms follow.", "cell_ang": [[11.313, 0.0, 0.0], [0.0, 11.313, 0.0], [0.0, 0.0, 25.0]], "atoms": ["Pt1 0.00 0.00 0.00", "C2 3.11 3.03 -0.46", "C3 0.90 -1.47 1.61", "C4 -0.39 1.97 0.54", "C5 1.87 -0.44 1.44", "C6 2.38 0.47 2.49", "Ge7 2.39 3.56 -2.22", "Ge8 -0.42 0.64 -2.27", "C 2.28 -0.47 0.07", "C 0.73 -2.15 0.37", "C 1.59 -1.54 -0.58", "H 3.03 0.17 -0.38", "H 1.63 0.63 3.27", "H 2.67 1.44 2.08", "H 3.27 0.04 2.97", "H 0.40 -1.71 2.54", "H 0.08 -3.00 0.18", "H 1.68 -1.81 -1.62", "H -1.46 2.20 0.51", "H 0.14 2.68 -0.09", "H -0.04 2.09 1.57", "C -2.03 -0.29 0.25", "H -2.27 -0.20 1.32", "H -2.29 -1.29 -0.09", "H -2.64 0.44 -0.30", "H 2.34 2.53 0.13", "H 3.44 3.92 0.07", "H 3.97 2.36 -0.59", "Ge 1.48 1.65 -3.48", "Ge 4.27 4.51 -3.49", "Ge -1.37 -1.23 -3.57", "Ge -2.17 2.39 -2.70", "Ge 0.56 5.34 -1.83", "Ge 3.63 7.88 -2.72", "Ge -3.49 -2.03 -2.68", "Ge 6.15 11.01 -1.88", "Ge 1.48 7.00 -3.48", "Ge 4.47 10.04 -3.49", "Ge 5.29 6.18 -1.90"]}, "run_times": ["the ground state of a slab in VASP, in PBEsol and then r²SCAN, with its answer to a field (98 atoms): 1,298 s on 16 vCPUs (Intel Xeon).", "the ground state of a slab in VASP, in PBEsol and then r²SCAN and then HSE06 (98 atoms): 5,894 s on 16 vCPUs (Intel Xeon).", "a core hole of a slab in VASP, in PBEsol and then r²SCAN, 8 runs (98 atoms): 535 to 856 s each on 16 vCPUs (AMD EPYC, Intel Xeon).", "a core hole of a slab in VASP, in PBEsol and then r²SCAN and then HSE06, 8 runs (98 atoms): 1,299 to 1,901 s each on 16 vCPUs (AMD EPYC)."]}